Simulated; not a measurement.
{"formula": "Cu2HgSnSeS3", "space_group": "Cm", "property": "lattice thermal conductivity", "of": {"temperature_K": 300}, "method": {"name": "the phonons' Boltzmann equation with three-phonon, four-phonon and isotope scattering but none by electrons, and wave-like tunnelling between branches, on forces from r²SCAN", "program": "The DFT code, phono3py 4.13 and FourPhonon 1.3, with our own scripts for the force constants", "known_error": "In our test of r²SCAN near 300 K on 44 crystals that are bonded in three dimensions, it lay typically 13% above single crystals' measured values and 50% above polycrystals', and one in ten was off by a factor of 2. None of those was a metal or a magnet, or held hydrogen."}, "notes": ["Se and S are ordered here on sites with like surroundings, over which a real sample may mix them at random. The conductivity is the ordered model's. Scattering by disorder is left out, so the disordered alloy's may be several times lower, above all where it mixes unlike masses.", "The conductivity is a mean over directions, for the perfect lattice as it is at 0 K, whether or not that survives to this temperature.", "The force constants were fitted to the forces in 178 randomly displaced supercells, without the long-range forces of Born charges, which need a gap.", "In r²SCAN the crystal has no gap, or one of under 0.1 eV. Heat that electrons carry, which is most of a good metal's, is left out, and so is their scattering of phonons. In our test, InAs, InSb and black phosphorus, whose calculated gaps are under 0.1 eV, came within 13% of their measured conductivities. Cu, TiC and θ-TaN came within 15% of the lattice's part in published calculations that have that scattering, but W was 4 times as high. Al was about 2 to 3.5 times as high as published even without it. TiN, HfN, TaC and NbC, which were checked for their high values, were 4 to 9 times as high as published lattice parts.", "The strongest bonds set the cubic forces' share, which says little of a loosely held atom.", "The carriers' medians are weighted by the heat that each mode carries, and that of the free path needn't be the product of the other two. These medians follow whichever modes still carry the heat, so more scattering can raise them.", "Branches are counted from the lowest at each wavevector.", "The phonons' mesh has 1,458 wavevectors, and a listed mode's share of the heat is that of all its equivalent wavevectors together. The modes nearest Γ also stand for the longer waves that the mesh misses, so their shares, and those of the lowest frequencies, depend on the mesh. The four-phonon rates are sampled at random, so the lifetime and share of a mode that is scattered mostly that way can be far off.", "Tunnelling between branches is in the conductivity, and is left out of the shares of the heat and of the medians.", "The grains' walls are taken to scatter every phonon. The values by axis within one grain have the bulk crystal's tunnelling.", "The heat capacity and the diffusivity too are the vibrations' alone.", "The supercells' electrons are smeared by 0.2 eV, which weakens any anomaly that comes from the Fermi surface.", "Wavevectors q are in the reciprocal axes of the conventional cell.", "The values leave out spin–orbit coupling.", "The remaining notes are on the crystal's structure and ground state.", "r²SCAN puts Cu's and Ag's filled d levels too high, so such a compound's gap is typically 0.6 to 1.1 eV too narrow, and can close."], "values": {"conductivity_W_per_m_K": 1.8, "conductivity_by_axis_W_per_m_K": {"a": 1.9, "b": 2.0, "c": 1.6}, "principal_conductivities_W_per_m_K": [1.5, 1.9, 2.0], "isotopically_pure_conductivity_W_per_m_K": 1.8, "conductivity_in_100_nm_grains_W_per_m_K": 1.1, "conductivity_by_axis_within_one_100_nm_grain_W_per_m_K": {"a": 1.2, "b": 1.2, "c": 0.95}, "frequency_below_which_heat_is_carried_in_100_nm_grains_cm-1": {"50%": 35, "90%": 95}, "percent_of_heat_by_the_lowest_three_branches_in_100_nm_grains": 57, "lattice_thermal_diffusivity_mm2_per_s": 1.0, "isochoric_heat_capacity_MJ_per_m3_K": 1.75, "heat_carriers": {"median_free_path_nm": 78, "median_speed_km_per_s": 1.8, "median_lifetime_ps": 36, "percent_of_heat_capacity_that_carries_half_the_heat": 0.3}, "frequency_below_which_heat_is_carried_cm-1": {"50%": 24, "90%": 80}, "percent_of_heat_by_frequency_cm-1": {"0 to 10": 4, "10 to 20": 36, "20 to 30": 25, "30 to 40": 8, "40 to 50": 2, "50 to 60": 6, "60 to 70": 5, "70 to 80": 5, "80 to 90": 2, "90 to 100": 3, "over 100": 5}, "percent_of_heat_by_branch": {"1": 30, "2": 30, "3": 15, "4": 3, "5": 4, "6": 4, "7 to 24": 14}, "modes_that_carry_the_most_heat": [{"branch": 2, "at": "q = (1/9, 0, 0)", "equivalent_wavevectors": 2, "frequency_cm-1": 11, "speed_km_per_s": 1.8, "lifetime_ps": 300, "percent_of_heat": 3.8}, {"branch": 1, "at": "q = (1/9, 1/9, 0)", "equivalent_wavevectors": 4, "frequency_cm-1": 13, "speed_km_per_s": 2.1, "lifetime_ps": 130, "percent_of_heat": 3.4}, {"branch": 1, "at": "q = (1/9, 1/9, −1/9)", "equivalent_wavevectors": 4, "frequency_cm-1": 13, "speed_km_per_s": 2.1, "lifetime_ps": 110, "percent_of_heat": 3.0}, {"branch": 2, "at": "q = (0, 1/9, 0)", "equivalent_wavevectors": 2, "frequency_cm-1": 11, "speed_km_per_s": 2.3, "lifetime_ps": 180, "percent_of_heat": 2.8}, {"branch": 3, "at": "q = (0, 0, 1/9)", "equivalent_wavevectors": 2, "frequency_cm-1": 25, "speed_km_per_s": 3.5, "lifetime_ps": 59, "percent_of_heat": 2.6}, {"branch": 3, "at": "q = (0, 1/9, 0)", "equivalent_wavevectors": 2, "frequency_cm-1": 19, "speed_km_per_s": 4.0, "lifetime_ps": 56, "percent_of_heat": 2.6}, {"branch": 1, "at": "q = (0, 1/9, 0)", "equivalent_wavevectors": 2, "frequency_cm-1": 7, "speed_km_per_s": 1.5, "lifetime_ps": 380, "percent_of_heat": 2.5}, {"branch": 2, "at": "q = (1/9, 1/9, 0)", "equivalent_wavevectors": 4, "frequency_cm-1": 17, "speed_km_per_s": 2.1, "lifetime_ps": 87, "percent_of_heat": 2.4}], "heat_capacity_weighted_anharmonic_linewidth_percent_of_frequency": 3.8, "that_linewidth_without_four_phonon_scattering_percent": 2.5, "cubic_forces_at_classical_thermal_displacements_percent_of_harmonic": 24, "four_phonon_percent_of_heat_carrying_phonons_scattering": 27, "tunnelling_percent_of_conductivity": 5}, "structure": {"cell": {"a": 7.993, "b": 7.996, "c": 6.811, "beta": 125.59}, "sites": [["Cu", "4b", 0, 0.2354, 0], ["Hg", "2a", 0.4927, 0, 0.4815], ["Sn", "2a", 0.9855, 0, 0.4834], ["Se", "2a", 0.3779, 0, 0.7762], ["S", "2a", 0.8892, 0, 0.7654], ["S", "4b", 0.351, 0.2607, 0.2053]], "relaxed_in": "r²SCAN", "starting_structure": "a calculated one from the Open Quantum Materials Database"}, "ground_state": {"method": "r²SCAN", "program": "dft", "energy_above_hull_meV_per_atom": 26, "magnetic_order": "none"}, "notes_on_the_results": {"notes": ["The direction of the lowest principal value lies 3° from the normal to a and b.", "The conductivity would be 42% higher without four-phonon scattering, and 1% lower in the relaxation-time approximation.", "Our own correction for the longest sound waves, which phono3py's mesh samples poorly, gives 16% of the conductivity.", "Tunnelling isn't calculated again for the mean values without four-phonon scattering, with one isotope of each element and in grains, but is held at 0.09 W/(m K).", "By the fitted force constants, the lowest optical mode at Γ is 41 cm⁻¹, moving the atoms mostly along b, with 51% of its kinetic energy on Hg, 29% on Cu and 14% on Se; and the lowest mode of the waves that double the cell, at q = (0, 0, 1/2), is 30 cm⁻¹, moving the atoms mostly along b, with 73% of its kinetic energy on Hg and 10% on Cu. Under 40 cm⁻¹ the fit can be off by tens of cm⁻¹, and can hide a weak instability.", "A separate calculation of its harmonic spectrum, by frozen waves, found no imaginary mode at its own wavevectors."]}, "run_times": {"this_property": ["Drawing of randomly displaced supercells: 1 s on 4 vCPUs (Intel Xeon).", "r²SCAN single point, 182 runs: from 11 s (24 atoms, 36 k-points) to 2.4 min (40 atoms, 20 k-points) on 16 vCPUs (AMD EPYC), summing to 85 min.", "phono3py and FourPhonon, phonon Boltzmann transport with three-phonon scattering and randomly sampled four-phonon processes, after a fit of force constants to given forces (8 atoms, 1,458 three-phonon q-points): 4.9 min on 16 vCPUs (Intel Xeon).", "Together these used 24 vCPU-hours."]}}